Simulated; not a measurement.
{"formula": "PdAs2O6", "space_group": "P-31m", "property": "surface energy and band edges", "of": {"face": "(1 0 -1 2)", "termination": "O, with As at 0.20 Å beneath it as cut"}, "method": {"name": "r²SCAN on a slab", "program": "dft"}, "notes": ["The cut breaks 8.6 As–O (1.83 Å) and 8.6 Pd–O (2.24 Å) bonds per nm², for the two new faces together.", "The slab is bare and stoichiometric. A learned potential (PET-OMat) chose its cut and starting positions, from which r²SCAN relaxed it, with its middle held.", "The remaining notes are on the crystal's structure and ground state.", "r²SCAN can choose the wrong magnetic order, or give one to a crystal that really has none."], "caution": "Some of these results are doubtful; see the notes after them.", "values": {"surface_energy_J_per_m2": null, "ionisation_energy_eV": null, "electron_affinity_eV": null}, "structure": {"cell": {"a": 4.842, "c": 4.688}, "sites": [["Pd", "1a", 0, 0, 0], ["As", "2d", "1/3", "2/3", 0.5], ["O", "6k", 0.3719, 0, 0.2838]], "relaxed_in": "r²SCAN", "starting_structure": "a calculated one from the Materials Project", "slab": {"atoms": 162, "thickness_A": 18.4, "surface_cell": {"a": 4.84, "b": 19.21, "gamma": 90.0}}}, "ground_state": {"method": "r²SCAN", "program": "dft", "energy_above_hull_meV_per_atom": 0, "magnetic_order": "antiferromagnetic"}, "notes_on_the_results": {"notes": ["The slab, or the cell that it's set against, may not have kept the crystal's state of spins and orbitals, since the slab has under a quarter of that cell's gap. So its figures are unreliable, and none is given as a value.", "The remaining notes are on the crystal's structure and ground state.", "Without a U, the gap in r²SCAN of a compound with moments on an open d shell can be several times too narrow."], "on_the_method": {"known_error": "None applies, since it gives no value."}}, "run_times": {"this_property": ["The learned potential PET-OMat, first guess at the structure, which DFT may not use (18 atoms): 8 s on 4 vCPUs (AMD EPYC).", "The learned potential PET-OMat, screening and relaxations of candidate slabs, 4 runs: from 1.9 min (at most 96 atoms, 1 face) to 7.4 min (at most 96 atoms, 7 faces) on 16 vCPUs (AMD EPYC), summing to 17 min.", "r²SCAN relaxation in a fixed cell, 4 runs (spin-polarised, cell with vacuum): from 39 s (54 atoms, 8 k-points, 6 steps) to 6.5 min (108 atoms, 16 k-points, 6 steps) on 16 vCPUs (AMD EPYC), summing to 9.7 min.", "r²SCAN single point (108 atoms, 36 k-points, spin-polarised, cell with vacuum): 14 s on one H100 GPU.", "r²SCAN single point, 4 runs (spin-polarised): from 23 s (36 atoms, 96 k-points) to 3.2 min (18 atoms, 1,152 k-points) on 16 vCPUs (AMD EPYC), summing to 6.7 min.", "r²SCAN single point (18 atoms, 162 k-points, spin-polarised): 81 s on 4 vCPUs (Intel Xeon Platinum 8124M).", "r²SCAN relaxation in a fixed cell, 3 runs (spin-polarised, cell with vacuum): from 72 s (108 atoms, 15 k-points, 2 steps) to 13 min (162 atoms, 16 k-points, 7 steps) on 16 vCPUs (AMD EPYC), summing to 17 min.", "r²SCAN single point, 6 runs (spin-polarised, cell with vacuum): from 37 s (54 atoms, 8 k-points) to 14 min (162 atoms, 36 k-points) on 16 vCPUs (AMD EPYC), summing to 22 min.", "HSE06 single point with band energies (18 atoms, 48 k-points, bands at 5 k-points, spin-polarised): 28 s on 16 vCPUs (AMD EPYC).", "r²SCAN single point with band energies (18 atoms, 48 k-points, bands at 1 k-point, spin-polarised): 8 s on 4 vCPUs (AMD EPYC).", "r²SCAN single point with band energies, 2 runs (bands at 22 k-points, spin-polarised, cell with vacuum): 3.0 min (90 atoms, 18 k-points) and 3.2 min (108 atoms, 24 k-points) on 16 vCPUs (AMD EPYC).", "HSE06 single point (108 atoms, 10 k-points, spin-polarised, cell with vacuum): 74 min on 32 vCPUs (Intel Xeon).", "HSE06 single point, 2 runs (8 k-points, spin-polarised, cell with vacuum): 7.3 min (72 atoms) and 8.3 min (54 atoms) on 16 vCPUs (AMD EPYC).", "Together these used 65 vCPU-hours and 14 s of an H100.", "These runs were for 3 cuts of its faces together."]}}